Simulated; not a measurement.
{"formula": "K3Sr2WO6", "space_group": "P-1", "property": "refractive index and optical absorption", "method": {"name": "r²SCAN+U by independent particles, moved to HSE06's gap, without excitons, local fields, phonons or spin–orbit coupling", "program": "dft", "known_error": "We have no test on magnets, and in our tests on 54 other crystals with direct gaps over 1.2 eV, it missed the refractive index measured below the gap by 3% on average."}, "notes": ["In a magnet one shift for all transitions is crude, and those within an ion's own shell, which colour many such crystals, are missing. If p, d or f levels of W form a band edge, spin–orbit coupling mixes them, which can brighten a weak or forbidden transition, though not one that parity forbids, and can shrink the spread between polarisations.", "Spin–orbit coupling, which is left out, may change the gap and this spectrum.", "The onsets share the error of HSE06's gap. In our one test on a magnet of a 4d or 5d metal HSE06's gap was about 2 eV wider than the measured one, and in 44 magnetic insulators of 3d metals it missed by 0.7 eV on average.", "Coordinates of k are in the reciprocal axes of the conventional cell.", "The remaining notes are on the crystal's structure and ground state.", "The gap in r²SCAN+U may be too narrow, but a U on Mo or W can also open a gap in a crystal that is really a metal.", "The magnetic orders were compared without spin–orbit coupling, which is strong on W, and can change which is lowest.", "r²SCAN+U can choose the wrong magnetic order, or give one to a crystal that really has none.", "A U can give moments to a compound with one d electron that really has none, as it does the metal SrVO₃, and VO₂, whose ions really pair.", "With a U, an order of the d orbitals can distort a crystal far more than it really does."], "caution": "Some of these results are doubtful; see the notes after them.", "structure": {"cell": {"a": 6.076, "b": 6.087, "c": 6.431, "alpha": 71.53, "beta": 81.15, "gamma": 60.09}, "sites": [["K", "1a", 0, 0, 0], ["K", "2i", 0.3241, 0.334, 0.0016], ["Sr", "2i", 0.3311, 0.8384, 0.5001], ["W", "1g", 0, 0.5, 0.5], ["O", "2i", 0.0027, 0.7171, 0.6896], ["O", "2i", 0.2629, 0.5605, 0.319], ["O", "2i", 0.2825, 0.1546, 0.692]], "relaxed_in": "r²SCAN+U (U = 3 eV on W)", "starting_structure": "a calculated one from the Alexandria database"}, "values": {"refractive_index_at_long_wavelengths": 1.92, "electronic_permittivity": 3.7, "refractive_index_at_589_nm": 1.89, "refractive_index_at_589_nm_by_polarisation": {"at 31° from c": 1.84, "at 63° from b": 1.89, "at 26° from a": 1.94}, "birefringence_at_long_wavelengths": 0.061, "birefringence_at_589_nm": 0.099, "abbe_number": null, "onset_of_direct_absorption_at_1_per_μm_eV": 1.76, "onset_above_band_gap_eV": 0.26, "onset_of_direct_absorption_at_10_per_μm_eV": 4.37, "direct_absorption_at_589_nm_per_μm": 1.2, "efficiency_of_an_ideal_solar_cell_0.5_μm_thick_by_direct_absorption_percent": 12.7}, "ground_state": {"method": "r²SCAN+U", "program": "dft", "energy_above_hull_meV_per_atom": 59, "magnetic_order": "ferromagnetic", "kind_of_order_is_decided_in_this_method": false}, "notes_on_the_results": {"notes": ["Every transition is moved down by 0.02 eV, which makes the least direct gap 1.51 eV, as in HSE06. That is also its band gap, to within 0.02 eV.", "The transition across r²SCAN+U's least direct gap, at the zone-boundary point k = (0.5, 0, 0), is forbidden or nearly so: its Kane energy 2|p|²/m is under 0.01 eV. The first transition at that point whose mean Kane energy is 1 eV or more lies 2.84 eV higher.", "Some polarisation reaches 1 per μm at 1.73 eV, and at 1.89 eV all of them do, a spread of 0.17 eV. The first polarisation lies at 57° from b and the last at 33° from a, 57° apart.", "Up to 9 eV, the mean ε₂, smoothed by 0.1 eV, has peaks of 0.36 at 1.9 eV, 0.28 at 3.5 eV and 3.9 at 5.1 eV.", "Light of 589 nm lies above the direct gap, so the index there is the real part of a complex one, which we haven't tested and which can change fast with the wavelength. The mean index rises by 0.0015 from 656 to 486 nm, for an Abbe number of 603.3, which doesn't count, since the crystal absorbs at or near those wavelengths.", "Sunlight (AM1.5G) offers 28.8 mA/cm² above the band gap of 1.50 eV, of which a film 500 nm thick on a mirror, with no reflection at its front, absorbs 11.7. With only the radiative loss of a perfect absorber with that gap, a film's efficiency would be 12.7%.", "HSE06 can hold up moments and open a false gap in a compound of a 4d or 5d metal that is really a metal, as many ruthenates and molybdates are.", "The remaining notes are on the crystal's structure and ground state.", "The crystal's relaxation began in space group C2/m with 12 atoms in the primitive cell, and didn't keep that symmetry.", "The lowest calculated mixture of competing phases rests on the fitted energy of W, with which that metal's compounds are usually off by 0.1 eV for each of its atoms, and seldom by over 0.3. Alloys and other metal-rich compounds of W are left out in r²SCAN+U, and one of them might lower the mixture.", "The magnetic order is undecided, since the lowest states are too close to rank with confidence.", "The gap depends on the order: in r²SCAN+U and on the same k-points, another state, with opposed spins and no net moment, has a gap that is 0.11 eV wider."]}, "run_times": {"this_property": ["HSE06 single point with band energies, 2 runs (12 atoms, 48 k-points, bands at 6 k-points, spin-polarised): 59 to 70 s each on 16 vCPUs (Intel Xeon).", "PBEsol+U single point, 2 runs (12 atoms, 18 k-points, spin-polarised): 5 to 12 s each on 4 vCPUs.", "PBEsol+U search for the lowest filling of the orbitals (12 atoms, 18 k-points, spin-polarised, light settings): 86 s on 4 vCPUs (Intel Xeon).", "r²SCAN+U single point with independent-particle optics (12 atoms, 216 k-points, 105 bands, k·p interpolation between the k-points, spin-polarised): 59 s on 16 vCPUs (Intel Xeon).", "r²SCAN+U single point with independent-particle optics (12 atoms, 216 k-points, 1 k-point for the optics, 34 empty bands, spin-polarised): 80 s on 16 vCPUs (Intel Xeon).", "Together these used 78 vCPU-minutes."]}}